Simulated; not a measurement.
{"material": "LaPdAs", "space_group": "P6_3/mmc (194)", "method": "Plane-wave PAW DFT in our DFT code, on a perfect, fully ordered crystal, which may really be disordered, or stable only at another pressure or temperature. The main method, r²SCAN, relaxed it at 0 K within its space group, and searched its primitive cell for a lower electronic or magnetic state. Its Fermi surface is in r²SCAN, PBEsol, LAK (the meta-GGA of Lebeda, Aschebrock and Kümmel), HSE06 and r²SCAN with spin–orbit coupling, all from that structure and any moments, with no further search. Spin–orbit coupling is left out unless it's named. The interpolated bands were cut into sheets at a row of energies, for a thermal mean at 295 K, and Chambers's formula was summed over the electrons' semiclassical orbits on them, without magnetic breakdown. Except in any section on phonons, the scattering isn't calculated. Every state is assumed to have either the same mean free path λ or the same relaxation time, whose size then cancels from the weak-field Hall coefficient. The Hall tensors for assumed scattering in r²SCAN, PBEsol, LAK, HSE06 and r²SCAN with spin–orbit coupling, at 295 K, and any bands' parts of them, come instead from further runs, in which our own code summed the weak-field limit of Chambers's formula over the sheets' triangles, with no orbits. Those sheets were cut at the usual accuracy.", "definitions": "The Hall tensor R is that of E = (R B) × J, and is negative for electrons. Its mean is a third of its trace. The Hall density is 1/|eR|, from that mean, and counts the carriers only for a single round pocket. ρλ is the resistivity times an equal path, and its mean is that of the mean conductivity. The Hall mobility is the size of the mean R over the mean resistivity, so in an anisotropic metal it mixes directions. It's left out where the anisotropy is extreme, or puts it above the mobility for every choice of axes. The ballistic conductance is per area of the named plane. x lies along a, y in the plane of a and b, and z at right angles to both.", "tests": "Our tests, as shares of a Hall tensor's largest component (or of 0.5e-10 m³/C, if that is more), for assumed scattering: in the main method, finer meshes and sheets moved about 4,000 metals' tensors at 0 K by a median 0.3%, about one in 100 by over 10%, and the worst by 56%. Our own sum over the triangles stands in for the orbits where the usual sheets failed, where ρλ differs over tenfold between directions, or where the tensors at 0 and 295 K lie very far apart. In PBEsol, VASP with BoltzTraP2 repeated 131 cells of up to 8 atoms within a median 2.5% for equal paths and 5% for equal times, though a tenth were over about 20% off, and the worst 73%. The finer settings moved the mean transverse magnetoresistance at 100 T nm by a median 0.3% of itself and up to 20%, where it's over 0.001%. HSE06's k-mesh is twice as coarse as the others', and neither it nor the phonons' meshes were tested.", "lab_check": "Our Hall coefficients missed their lab check, which was fixed beforehand for equal paths. In 15 nonmagnetic compounds at room temperature, two of them silicides and none an aluminide, the main method's differed from the measured ones by a median 59%, with one sign wrong, and 5 of 14 elements' signs were wrong too. For equal times the compounds' differed by 57%, with no sign wrong. With the phonons' own scattering they differed by 39%, with no sign wrong, in the 14 that gave a value. Most of the measurements are of films or were read off figures, and three doubtful ones were left out. Other studies of three of our worst misses, which we looked for only afterwards, differ from those used by up to tenfold and lie nearer to ours, so these figures may overstate our errors up to twofold.", "series": ["Crystals in P6_3/mmc with 2 La, 2 Pd and 2 X in the primitive cell: Hall coefficients"], "doubts": ["Some of these results are doubtful; see the notes after them."], "with_the_phonons'_scattering": "Its phonons weren't calculated, so its stability is unchecked too.", "Hall_coefficient_at_295_K_for_assumed_scattering_1e-10_m3_C": {"r²SCAN": {"equal_mean_free_paths": {"field along a": -14.3, "field along c": -12.9, "mean": -13.8}, "equal_relaxation_times": {"field along a": 178.0, "field along c": 170.0, "mean": 175.0}}, "PBEsol": {"equal_mean_free_paths": {"field along a": -1.78, "field along c": -18.8, "mean": -7.44}, "equal_relaxation_times": {"field along a": 129.0, "field along c": 94.9, "mean": 118.0}}, "LAK": {"equal_mean_free_paths": {"field along a": 3.19, "field along c": -12.0, "mean": -1.89}, "equal_relaxation_times": {"field along a": 272.0, "field along c": 230.0, "mean": 258.0}}, "HSE06": {"equal_mean_free_paths": {"field along a": 9.88, "field along c": -29.2, "mean": -3.16}, "equal_relaxation_times": {"field along a": 302.0, "field along c": 275.0, "mean": 293.0}}, "r²SCAN with spin–orbit coupling": {"equal_mean_free_paths": {"field along a": -13.7, "field along c": -14.0, "mean": -13.8}, "equal_relaxation_times": {"field along a": 174.0, "field along c": 164.0, "mean": 171.0}}}, "its_mean_for_equal_paths": {"sign": "All 5 methods with a value have it negative, though they share that assumption.", "range_across_methods_1e-10_m3_C": 11.9, "as_percent_of_their_mean_size": 150.0, "equal_times_give_the_opposite_sign_in": ["r²SCAN", "PBEsol", "LAK", "HSE06", "r²SCAN with spin–orbit coupling"]}, "by_band_in_r²SCAN_for_equal_paths": {"about": "The bands near the Fermi level, upwards in energy, but for those with next to no part. Two that a screw axis sticks together on a face of the zone count as one.", "bands": [{"percent_of_the_conductivity": 48.2, "part_of_the_mean_Hall_coefficient_1e-10_m3_C": 88.0}, {"percent_of_the_conductivity": 51.8, "part_of_the_mean_Hall_coefficient_1e-10_m3_C": -102.0}]}, "magnetoresistance": {"about": "The rise of the resistivity in a field, in % and to no finer than 0.001, for equal paths. It depends only on the field times the path. A mean is over fields and currents along x, y and z. These values have no lab check.", "transverse_mean": {"r²SCAN": {"100 T nm": 2.1, "1000 T nm": 140.0}, "PBEsol": {"100 T nm": 2.0, "1000 T nm": 110.0}, "LAK": {"100 T nm": 2.5, "1000 T nm": 150.0}, "HSE06": {"100 T nm": 2.5, "1000 T nm": 160.0}, "r²SCAN with spin–orbit coupling": {"100 T nm": 2.1, "1000 T nm": 140.0}}, "longitudinal_mean": {"r²SCAN": {"100 T nm": 0.053, "1000 T nm": 1.0}, "PBEsol": {"100 T nm": 0.067, "1000 T nm": 1.4}, "LAK": {"100 T nm": 0.078, "1000 T nm": 1.3}, "HSE06": {"100 T nm": 0.055, "1000 T nm": 0.95}, "r²SCAN with spin–orbit coupling": {"100 T nm": 0.052, "1000 T nm": 0.98}}, "in_r²SCAN_at_100_T_nm": {"field along x": {"current along x": 0.053, "current along y": 1.0, "current along z": 1.6}, "field along y": {"current along x": 1.0, "current along y": 0.052, "current along z": 1.6}, "field along z": {"current along x": 3.7, "current along y": 3.7, "current along z": 0.055}}}, "Fermi_surface": {"r²SCAN": {"rho_lambda_1e-16_ohm_m2": {"along a": 108.0, "along c": 403.0, "mean": 143.0}, "mean_speed_1e5_m_s": 3.63, "ballistic_conductance_1e15_S_m2": {"(0001)": 0.0245, "(10-10)": 0.0622, "(11-20)": 0.0618, "(10-11)": 0.0577}}, "PBEsol": {"rho_lambda_1e-16_ohm_m2": {"along a": 84.7, "along c": 256.0, "mean": 109.0}, "mean_speed_1e5_m_s": 3.25, "ballistic_conductance_1e15_S_m2": {"(0001)": 0.0358, "(10-10)": 0.0799, "(11-20)": 0.0793, "(10-11)": 0.0749}}, "LAK": {"rho_lambda_1e-16_ohm_m2": {"along a": 135.0, "along c": 499.0, "mean": 178.0}, "mean_speed_1e5_m_s": 3.45, "ballistic_conductance_1e15_S_m2": {"(0001)": 0.0201, "(10-10)": 0.0498, "(11-20)": 0.0496, "(10-11)": 0.0462}}, "HSE06": {"rho_lambda_1e-16_ohm_m2": {"along a": 135.0, "along c": 513.0, "mean": 178.0}, "mean_speed_1e5_m_s": 4.32, "ballistic_conductance_1e15_S_m2": {"(0001)": 0.0192, "(10-10)": 0.0498, "(11-20)": 0.0496, "(10-11)": 0.0462}}, "r²SCAN with spin–orbit coupling": {"rho_lambda_1e-16_ohm_m2": {"along a": 106.0, "along c": 397.0, "mean": 140.0}, "mean_speed_1e5_m_s": 3.64, "ballistic_conductance_1e15_S_m2": {"(0001)": 0.0249, "(10-10)": 0.0634, "(11-20)": 0.063, "(10-11)": 0.0588}}}, "at_0_K": {"Hall_coefficient_1e-10_m3_C": {"r²SCAN": {"equal_mean_free_paths": {"field along a": -31.2, "field along c": -32.7, "mean": -31.7}, "equal_relaxation_times": {"field along a": 181.0, "field along c": 166.0, "mean": 176.0}}, "PBEsol": {"equal_mean_free_paths": {"field along a": 1.36, "field along c": -37.2, "mean": -11.5}, "equal_relaxation_times": {"field along a": 142.0, "field along c": 82.5, "mean": 122.0}}, "LAK": {"equal_mean_free_paths": {"field along a": -35.0, "field along c": -53.5, "mean": -41.2}, "equal_relaxation_times": {"field along a": 283.0, "field along c": 217.0, "mean": 261.0}}, "HSE06": {"equal_mean_free_paths": {"field along a": -20.9, "field along c": -70.8, "mean": -37.5}, "equal_relaxation_times": {"field along a": 322.0, "field along c": 274.0, "mean": 306.0}}, "r²SCAN with spin–orbit coupling": {"equal_mean_free_paths": {"field along a": -29.8, "field along c": -32.7, "mean": -30.8}, "equal_relaxation_times": {"field along a": 176.0, "field along c": 160.0, "mean": 170.0}}}, "largest_change_of_a_component_with_finer_meshes_and_sheets_in_r²SCAN": {"equal_mean_free_paths": {"1e-10_m3_C": 0.094, "percent_of_the_largest_component": 0.3}, "equal_relaxation_times": {"1e-10_m3_C": 0.34, "percent_of_the_largest_component": 0.2}}}, "copper_calculated_likewise": {"Hall_coefficient_at_295_K_1e-10_m3_C": {"with_the_phonons'_scattering": {"r²SCAN": -0.399, "PBEsol": -0.389, "RPBE": -0.477}, "equal_mean_free_paths": {"r²SCAN": -0.357, "PBEsol": -0.358, "LAK": -0.35, "HSE06": -0.375}, "equal_relaxation_times": {"r²SCAN": -0.452, "PBEsol": -0.453, "LAK": -0.444, "HSE06": -0.472}}, "transverse_magnetoresistance_at_100_T_nm_percent": {"r²SCAN": 0.027, "PBEsol": 0.027, "LAK": 0.027, "HSE06": 0.028}}, "structure_in_r²SCAN": {"conventional_cell": {"lengths_A": [4.4052, 4.4052, 8.0132], "angles_deg": [90.0, 90.0, 120.0]}, "primitive_vectors_A": [[4.4052, 0.0, 0.0], [-2.2026, 3.815, 0.0], [0.0, 0.0, 8.0132]], "fractional_sites": [["La", 0.0, 0.0, 0.0], ["La", 0.0, 0.0, 0.5], ["Pd", 0.3333, 0.6667, 0.25], ["Pd", 0.6667, 0.3333, 0.75], ["As", 0.3333, 0.6667, 0.75], ["As", 0.6667, 0.3333, 0.25]]}, "notes_on_the_results": {"doubts": ["In LAK and HSE06 its Fermi surface is small, so a slight shift of its bands or slight doping could change these values greatly.", "The mean Hall coefficient's sign depends on the scattering: r²SCAN's for equal paths is the opposite of that for equal times, and so may be wrong.", "In r²SCAN its bands' parts of the mean Hall coefficient for equal paths nearly cancel, so unequal scattering could change even its sign.", "In r²SCAN its ρλ differs 3.7-fold between directions, so a polycrystal's Hall coefficient can lie far from this mean."]}, "run_times": ["r²SCAN relaxation of the crystal, with a search for lower electronic states, in our DFT code (6 atoms): 57 s on 32 vCPUs (Intel Xeon).", "r²SCAN Fermi sheets at 295 K, with their orbits in a magnetic field, in our DFT code (6 atoms): 36 s on 16 vCPUs (AMD EPYC).", "r²SCAN Fermi sheets at 0 K, with their orbits in a magnetic field, in our DFT code, 2 runs (6 atoms): 9 to 15 s each on 16 vCPUs (AMD EPYC).", "PBEsol Fermi sheets at 295 K, with their orbits in a magnetic field, in our DFT code (6 atoms): 47 s on 16 vCPUs (Intel Xeon).", "PBEsol Fermi sheets at 0 K, with their orbits in a magnetic field, in our DFT code (6 atoms): 11 s on 16 vCPUs (Intel Xeon).", "LAK Fermi sheets at 295 K, with their orbits in a magnetic field, in our DFT code (6 atoms): 49 s on 16 vCPUs (Intel Xeon).", "LAK Fermi sheets at 0 K, with their orbits in a magnetic field, in our DFT code (6 atoms): 38 s on 16 vCPUs (Intel Xeon).", "HSE06 Fermi sheets at 295 K, with their orbits in a magnetic field, in our DFT code (6 atoms): 33 s on 16 vCPUs (AMD EPYC).", "HSE06 Fermi sheets at 0 K, with their orbits in a magnetic field, in our DFT code (6 atoms): 61 s on 16 vCPUs (Intel Xeon).", "r²SCAN with spin–orbit coupling Fermi sheets at 295 K, with their orbits in a magnetic field, in our DFT code (6 atoms): 182 s on 16 vCPUs (Intel Xeon).", "r²SCAN with spin–orbit coupling Fermi sheets at 0 K, with their orbits in a magnetic field, in our DFT code (6 atoms): 37 s on 16 vCPUs (Intel Xeon).", "r²SCAN Fermi sheets at 295 K, for the sum over their triangles, in our DFT code (6 atoms): 84 s on 16 vCPUs (AMD EPYC).", "PBEsol Fermi sheets at 295 K, for the sum over their triangles, in our DFT code (6 atoms): 26 s on 16 vCPUs (AMD EPYC).", "LAK Fermi sheets at 295 K, for the sum over their triangles, in our DFT code (6 atoms): 71 s on 16 vCPUs (AMD EPYC).", "HSE06 Fermi sheets at 295 K, for the sum over their triangles, in our DFT code (6 atoms): 298 s on 16 vCPUs (Intel Xeon).", "r²SCAN with spin–orbit coupling Fermi sheets at 295 K, for the sum over their triangles, in our DFT code (6 atoms): 135 s on 16 vCPUs (Intel Xeon)."]}